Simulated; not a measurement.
{"formula": "GaAl2N3", "space_group": "Cm", "property": "point defect", "of": {"defect": "Al on Ga's site", "site": ["Ga", "2a", 0, 0, 0]}, "method": {"name": "HSE06 supercell at one k-point, with the atoms held where r²SCAN left them after a search in PBEsol, and corrected for its size", "program": "VASP 6.6.1, with our DFT code for the band gap and the permittivities, and pydefect 0.10.1 for the correction", "known_error": "This sort of defect wasn't checked systematically, but donors' levels deeper than 0.1 eV were 0.3 eV from measured ones on average, and anion vacancies' 0.5 eV."}, "notes": ["VASP then ran HSE06 on one of the defect's structures and on the perfect cell, with the atoms held. Those are the states that were stable in r²SCAN or might become so, and the hybrid hasn't tested any other charge. The valence-band top is the perfect cell's highest level, moved by r²SCAN's step from its k-point to the true top, and the gap of 4.7 eV is HSE06's by our DFT code.", "An electron that might trap itself beside it wasn't sought. Only the nearest neighbours are listed, so longer bonds may be left out.", "The remaining notes are on the crystal's structure and ground state.", "The gap in r²SCAN is typically 20 to 30% too narrow, by our tests."], "caution": "Some of these results are doubtful; see the notes after them.", "values": {"host_band_gap_eV": 4.68, "stable_charges": [0], "transition_levels": []}, "structure": {"cell": {"a": 11.475, "b": 3.131, "c": 7.414, "beta": 104.81}, "sites": [["Ga", "2a", 0, 0, 0], ["Ga", "2a", 0.3325, 0, 0.6641], ["Al", "2a", 0.0556, 0, 0.6086], ["Al", "2a", 0.3866, 0, 0.2773], ["Al", "2a", 0.6655, 0, 0.3325], ["Al", "2a", 0.7208, 0, 0.945], ["N", "2a", 0.1281, 0, 0.8691], ["N", "2a", 0.1785, 0, 0.4785], ["N", "2a", 0.4621, 0, 0.5367], ["N", "2a", 0.5144, 0, 0.1574], ["N", "2a", 0.7913, 0, 0.2067], ["N", "2a", 0.8451, 0, 0.8202]], "relaxed_in": "r²SCAN", "starting_structure": "a calculated one from the Materials Project"}, "ground_state": {"method": "r²SCAN", "program": "our DFT code", "energy_above_hull_meV_per_atom": 6, "magnetic_order": "none"}, "notes_on_the_results": {"notes": ["Charges from +2 to −2 were calculated, in a supercell of 96 atoms whose images lie 9.7 Å apart. There, at one mean-value k-point, away from Γ, VASP relaxed 15 defect structures with PBEsol, and then, with r²SCAN, the best at each charge that the defect held. A relaxation stops, often at its first step in the second functional, once it is predicted to gain under 4 meV more in the first or 8 meV in the second, and that gain is counted. One that runs out of steps may have up to 50 meV left. The size correction (after Kumagai and Oba) uses a static permittivity of 8.3 to 9.5 by axis. Of two sites it is on the one that is lowest at a charge of 0, by 0.00 eV in PBEsol. Its other charges were started only there, and on another site its levels may differ.", "The defect is neutral at every Fermi level, with no level found in the gap. No positive state was found to be stable in the gap. No negative state was found to be stable in the gap.", "Counting from the valence-band top, the study from r²SCAN's energies, in the same gap, has no level in the gap.", "At a charge of 0, it has 4 N at 1.88 to 1.91 Å, where Ga had 4 N at 1.93 to 1.96 Å.", "HSE06 often makes so wide a gap too narrow, by a few tenths of an eV or, in the widest, by over 2 eV, so levels may lie further from one edge or both than is given, and one just inside the true gap may be missed."]}, "run_times": {"this_property": ["Our DFT code, r²SCAN single point (12 atoms, 81 k-points): 15 s on 4 vCPUs (AMD EPYC 7R13).", "Our DFT code, HSE06 single point (12 atoms, 48 k-points): 28 s on 16 vCPUs (AMD EPYC).", "Our DFT code, r²SCAN single point with band energies (12 atoms, 162 k-points, bands at 4 k-points): 13 s on 4 vCPUs (AMD EPYC).", "Our DFT code, r²SCAN DFPT Γ-point phonons, permittivity and Born charges with their ground state (12 atoms, 81 k-points, further k-points of its own for the field's response): 54 s on 4 vCPUs (Intel Xeon 6975P-C).", "pydefect, finite-size charge corrections, 16 runs: 2 to 4 s each on 4 vCPUs (AMD EPYC), summing to 39 s.", "Its runs, timed or not, include those on the perfect crystal, and the semilocal search for the defect's structures."]}}